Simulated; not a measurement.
{"formula": "AgAl4", "space_group": "I4/m", "property": "plasma frequency and Fermi velocity", "method": {"name": "r²SCAN", "program": "The DFT code and BoltzTraP2 26.3.1", "known_error": "In our tests on 28 metals, its plasma frequencies missed the measured ones by 13% in the median and were mostly too high, most of all in the magnets Fe and FeSn, at 1.7 and 2.6 times the measured."}, "notes": ["BoltzTraP2 interpolated the bands from 914 irreducible k-points. The sums over the Fermi surface are at 300 K, without spin–orbit coupling. The plasma frequency is Drude's, unscreened. All electrons are taken to have one mean free path λ, which isn't calculated. Correlations that make electrons heavier are left out."], "caution": "The crystal's structure or ground state is in some doubt; see the notes after the results.", "structure": {"cell": {"a": 6.377, "c": 4.028}, "sites": [["Ag", "2a", 0, 0, 0], ["Al", "8h", 0.1967, 0.3966, 0]], "relaxed_in": "r²SCAN", "starting_structure": "a calculated one from the Alexandria database"}, "values": {"plasma_frequency_eV": 9.49, "rms_fermi_velocity_1e5_m_per_s": 13.2, "resistivity_times_mean_free_path_1e-16_ohm_m2": 7.63, "lowest_plasma_frequency_eV": 9.09, "highest_plasma_frequency_eV": 10.23, "resistivity_times_mean_free_path_along_best_axis_1e-16_ohm_m2": 6.55, "resistivity_times_mean_free_path_along_worst_axis_1e-16_ohm_m2": 8.31}, "ground_state": {"method": "r²SCAN", "program": "dft", "energy_above_hull_meV_per_atom": 66, "magnetic_order": "none"}, "notes_on_the_results": {"notes": ["The plasma frequency is 9.09 eV in the ab plane and 10.23 along c, with a root mean square of 9.49. On their own k-mesh, these sums have 0.33 states per eV and atom at the Fermi level.", "The resistivity times λ is 8.31 × 10⁻¹⁶ Ω m² in the ab plane and 6.55 along c, with a harmonic mean of 7.63.", "The remaining notes are on the crystal's structure and ground state.", "Another structure of this formula, one from Alexandria in space group R-3m, lies 56 meV per atom below the crystal."]}, "run_times": {"this_property": ["r²SCAN single point with band energies, 4 runs (5 atoms, 648 k-points): from 7 s (bands at 125 k-points) to 12 s (bands at 320 k-points) on 4 vCPUs (Intel Xeon), summing to 40 s.", "r²SCAN single point with band energies (5 atoms, 648 k-points, bands at 914 k-points): 7 s on 16 vCPUs (Intel Xeon).", "BoltzTraP2, band interpolation and Boltzmann transport, 3 runs (5 atoms, 5 bands): from 9 s (125 irreducible k-points) to 12 s (914 irreducible k-points) on 4 vCPUs (AMD EPYC), summing to 31 s.", "Together these used 6.6 vCPU-minutes."]}}